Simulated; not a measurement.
{"formula": "SrAg2TeO6", "space_group": "P2_1/c", "property": "magnetic ground state among collinear orders", "method": {"name": "r²SCAN", "program": "dft", "known_error": "On insulators without a U in our tests, it told rightly whether a magnet has a net moment or is an antiferromagnet in 124 of 135, missed measured ordered moments by 0.4 μB on average, and gave an order to 9 of 22 that really have none. Its competing phases and elements may have used any of our builds. Put on one zero, their energies agreed within 0.13 meV per atom in nine of ten, but about one magnetic run in fifty ended in another state."}, "notes": ["The moments are spins alone, and a site's is that within a sphere whose radius is about 0.4 of its atom's shortest bond.", "A label such as O2 counts that element's sites, in the structure's order.", "The values with spin–orbit coupling rest on a further run, with no atom moved and the spins started along c. All the others leave it out."], "caution": "Some of these results are doubtful; see the notes after them.", "structure": {"cell": {"a": 5.429, "b": 6.001, "c": 9.738, "beta": 120.94}, "sites": [["Ag", "4e", 0.225, 0.0715, 0.7134], ["Sr", "2a", 0, 0, 0], ["Te", "2d", 0.5, 0, 0.5], ["O", "4e", 0.1512, 0.1036, 0.2977], ["O", "4e", 0.2702, 0.6681, 0.0561], ["O", "4e", 0.452, 0.2488, 0.6091]], "relaxed_in": "r²SCAN", "starting_structure": "a calculated one from the Alexandria database"}, "values": {"magnetic_order": "antiferromagnetic", "kind_of_order_is_decided_in_this_method": true, "net_moment_μB_per_formula_unit": 0.0, "site_moments_μB": {"Ag": [0.29, -0.29], "O2": [0.07, -0.07], "O3": [0.12, -0.12]}, "with_spin_orbit": {"sizes_of_spin_moments_μB": {"Ag": 0.28}}, "without_it_on_the_same_k_points": {"sizes_of_spin_moments_μB": {"Ag": 0.29}}, "list_of_orders": [{"order": "the ground state's order (spins opposed in none of the Ag–Ag pairs at 3.69 Å, none at 4.03 Å and all at 4.15 Å)", "energy_meV_per_magnetic_atom": -23}, {"order": "spins opposed in all of the Ag–Ag pairs at 3.69 Å, all at 4.03 Å and all at 4.15 Å", "energy_meV_per_magnetic_atom": -21}, {"order": "spins opposed in none of the Ag–Ag pairs at 3.69 Å, half at 4.03 Å and half at 4.15 Å", "energy_meV_per_magnetic_atom": -2.5}, {"order": "spins opposed in all of the Ag–Ag pairs at 3.69 Å, half at 4.03 Å and half at 4.15 Å", "energy_meV_per_magnetic_atom": -1.8}, {"order": "no moments", "energy_meV_per_magnetic_atom": 0}]}, "ground_state": {"method": "r²SCAN", "program": "dft", "energy_above_hull_meV_per_atom": 76}, "notes_on_the_results": {"notes": ["By their coarse meshes of k-points, the list's energies can be several meV off.", "Spins are parallel out to 4.03 Å, and opposed in all of the Ag–Ag pairs at 4.16 Å and in all at 4.87 Å. The spins form (1 0 −2) layers 1.8 to 2.7 Å apart, two up and two down.", "This is the lowest state found from 14 collinear starts. The list's distances and energies, per Ag, are from rougher runs with fewer k-points, on the structure relaxed from parallel spins. With the two compared states relaxed and with the full k-points, this state lies 24 meV per Ag below the state without moments. In the list, the states at −1.8 and 0 are metals.", "In r²SCAN, a gap as narrow as this crystal's is often half the real one, or less."]}}